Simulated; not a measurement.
{"formula": "HfGa2", "space_group": "I4_1/amd", "property": "vacancy", "of": {"defect": "Hf vacancy", "charge": 0}, "method": {"name": "r²SCAN supercell, relaxed in a fixed cell", "program": "dft", "known_error": "In 25 pure metals the vacancy's energy was 0.3 eV from the measured one on average and up to 1.1 eV off; no alloy or metallic compound was checked, and of magnetic compounds only two oxides, whose O vacancies were 0.3 and 0.9 eV too high."}, "notes": ["It is in a supercell of 108 atoms that repeats every 12.1 Å.", "Its cell was run without spin, so no moment was looked for.", "In the compound the chemical potential of Hf is at most its element's, and wherever it is lower, the vacancy costs less by as much.", "The values leave out spin–orbit coupling."], "caution": "Some of these results are doubtful; see the notes after them.", "structure": {"origin_choice": 2, "cell": {"a": 4.032, "c": 25.369}, "sites": [["Hf", "8e", 0, 0.25, 0.2997], ["Ga", "8e", 0, 0.25, 0.1242], ["Ga", "8e", 0, 0.25, 0.7865]], "relaxed_in": "r²SCAN", "starting_structure": "a measured one from the Crystallography Open Database"}, "values": {"formation_energy_with_its_atom_put_in_its_element_eV": 1.95, "the_same_with_no_atom_moved_eV": 2.53, "element_as": "hcp Hf (space group P6_3/mmc)", "change_of_net_moment_muB": null}, "ground_state": {"method": "r²SCAN", "program": "dft", "energy_above_hull_meV_per_atom": 0, "magnetic_order": "none"}, "notes_on_the_results": {"notes": ["The energy with no atom moved is rough, since it adds the gain by relaxing as found on the relaxation's coarser k-points.", "Relaxing moves the nearest atoms: 10 Ga by 0.07 to 0.21 Å inwards; 2 Hf by 0.01 Å inwards.", "The final run's finer k-points lowered the vacancy's energy by 0.20 eV, which is included. A learned potential (PET-OMat) gave DFT its first guess, and found no other low minimum by pushing the atoms around this vacancy."]}, "run_times": {"this_property": ["The learned potential PET-OMat, relaxations of a supercell with a vacancy (107 atoms, 1 defect position): 34 s on 16 vCPUs (AMD EPYC).", "r²SCAN relaxation in a fixed cell, 2 runs (16 k-points): 2.4 min (108 atoms, 4 steps) and 2.6 min (107 atoms, 6 steps) on 16 vCPUs (AMD EPYC).", "r²SCAN single point, 2 runs (12 atoms): 10 s (144 k-points) and 24 s (675 k-points) on 4 vCPUs (AMD EPYC).", "r²SCAN single point, 2 runs (107 atoms): 89 s (16 k-points) and 5.4 min (75 k-points) on 16 vCPUs (AMD EPYC).", "Together these used 3.4 vCPU-hours.", "Its runs, timed or not, include those on the perfect crystal, but not any shared ones behind its element's energy."]}}